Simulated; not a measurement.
{"series": "Sr through sheets with two chalcogen vacancies, one in each face and as close as they can be", "what_changes": "the sheet", "about": "These values are gathered from the members' own records, and the series may have further members that aren't given here. A pair of members is compared in the methods that have both. The methods disagree on it if two put it in opposite orders, each by more than any stated margin, and it's otherwise too close to tell if one is within that margin. Signs are counted likewise. A percentage is null where the mean size is within the margin. Agreement between methods doesn't show that they're right.", "quantities": [{"quantity": "the barrier for one neutral atom to pass through, from where it lands on the upper face (0 where it falls into the opening; a low one can hide a deep trap, as it leaves out the energy to get away), in eV", "methods_and_checks": ["Plane-wave PAW DFT in our DFT code, on a neutral, free-standing sheet. r²SCAN+rVV10 (in TaS₂ and NbS₂, rev-vdW-DF2) relaxed the minima and paths, which the learned potential PET-MAD-S 1.6 proposed, and the other functionals are single points at its structures. The barriers are unchecked, as we found no measured one for a metal's passage through a known opening. Against related measurements, mostly on supported sheets or bulk crystals, r²SCAN+rVV10 missed two of our marks. Taking a top under the free atom's energy plus 0.3 eV as passable, it gave 4 of 5 reported outcomes (3 of them inferred with DFT's help), but not the only one that was blocked, Au at bilayer silica. For K on graphene it gave a binding 46% (0.46 eV) stronger, and a height just over 7% lower, than those on graphite, against marks of 25% and 7%. It met our marks on 6 bond lengths in graphene's holes (1.2% off on average; 4 are EXAFS fits of N-doped carbon powders) and on adatoms' sites and magnetism (5 of 6 right, but not Co's site). The search can miss a lower path or minimum. A second one, with other random starts and twice the effort, moved 5 of 58 random cases' barriers by over 0.1 eV: one down by 0.4 eV (53%), and four up by 8 to 14%. Another learned potential led DFT to a barrier over 0.1 eV lower in 2 of 27 (by 4 to 5%), and to such a deeper minimum in 1 of 28 (by 7% of its binding). Cells about twice as large moved 10 barriers by 0.05 eV on average (1.5% of their mean, but 45% of the smallest), and their binding energies by up to 7%, though the cases that depend most on the k-mesh weren't among them. In 4 cases VASP, on the same structures, differed by up to 0.02 eV in the barrier (at most 8%) and up to 0.13 eV in the binding energy (29% of that one)."], "members": [{"member": "monolayer 1H-MoSe₂", "note": "In r²SCAN+rVV10 the cell's moment is 0 μB at the upper landing and 2 at the top, so the barrier assumes that the spin changes freely on the way.", "r²SCAN+rVV10": 4.03, "HSE06+rVV10": 2.87, "rev-vdW-DF2": 4.49, "RPBE": 4.67}, {"member": "monolayer 1H-MoS₂", "r²SCAN+rVV10": 6.99, "HSE06+rVV10": 6.26, "rev-vdW-DF2": 6.93, "RPBE": 7.37}, {"member": "monolayer 1H-MoTe₂", "note": "In r²SCAN+rVV10 the opening holds the atom 2.7 eV more tightly than the perfect sheet does, so getting away costs more than passing.", "r²SCAN+rVV10": 1.27, "HSE06+rVV10": 0.53, "rev-vdW-DF2": 1.87, "RPBE": 1.76}, {"member": "monolayer 1H-NbS₂", "note": "A trap lies on the path, out of which the atom has to climb about 4.0 eV in rev-vdW-DF2, more than the barrier from above.", "rev-vdW-DF2": 3.44, "r²SCAN+rVV10": 3.69, "RPBE": 3.53}, {"member": "monolayer 1H-TaS₂", "rev-vdW-DF2": 3.8, "r²SCAN+rVV10": 3.98, "RPBE": 3.99}, {"member": "monolayer 1H-WS₂", "r²SCAN+rVV10": 8.5, "HSE06+rVV10": 8.19, "rev-vdW-DF2": 8.33, "RPBE": 8.88}, {"member": "monolayer 1T-HfSe₂", "r²SCAN+rVV10": 1.55, "HSE06+rVV10": 1.62, "rev-vdW-DF2": 1.43, "RPBE": 1.48}, {"member": "monolayer 1T-HfS₂", "note": "In r²SCAN+rVV10 the cell's moment is 2 μB at the upper landing and 0 at the top, so the barrier assumes that the spin changes freely on the way.", "r²SCAN+rVV10": 2.11, "HSE06+rVV10": 2.18, "rev-vdW-DF2": 1.84, "RPBE": 1.91}, {"member": "monolayer 1T-PtSe₂", "note": "In r²SCAN+rVV10 the opening holds the atom 2.3 eV more tightly than the perfect sheet does, so getting away costs more than passing.", "r²SCAN+rVV10": 1.61, "HSE06+rVV10": 1.53, "rev-vdW-DF2": 1.6, "RPBE": 1.67}, {"member": "monolayer 1T-PtS₂", "r²SCAN+rVV10": 2.51, "HSE06+rVV10": 2.42, "rev-vdW-DF2": 2.52, "RPBE": 2.55}, {"member": "monolayer 1T-SnS₂", "note": "A trap lies on the path, out of which the atom has to climb about 2.3 eV in r²SCAN+rVV10, more than the barrier from above. The finer k-mesh moved r²SCAN+rVV10's barrier from 1.75 to 2.07 eV, so it probably depends on the cell's size too.", "r²SCAN+rVV10": 2.07, "HSE06+rVV10": 2.26, "rev-vdW-DF2": 1.79, "RPBE": 1.73}]}, {"quantity": "the atom's binding energy in the deepest minimum that was found at the opening with the sheet's atoms in their places, from the free atom (positive where it binds), in eV", "methods_and_checks": ["Plane-wave PAW DFT in our DFT code, on a neutral, free-standing sheet. r²SCAN+rVV10 (in TaS₂ and NbS₂, rev-vdW-DF2) relaxed the minima and paths, which the learned potential PET-MAD-S 1.6 proposed, and the other functionals are single points at its structures. The barriers are unchecked, as we found no measured one for a metal's passage through a known opening. Against related measurements, mostly on supported sheets or bulk crystals, r²SCAN+rVV10 missed two of our marks. Taking a top under the free atom's energy plus 0.3 eV as passable, it gave 4 of 5 reported outcomes (3 of them inferred with DFT's help), but not the only one that was blocked, Au at bilayer silica. For K on graphene it gave a binding 46% (0.46 eV) stronger, and a height just over 7% lower, than those on graphite, against marks of 25% and 7%. It met our marks on 6 bond lengths in graphene's holes (1.2% off on average; 4 are EXAFS fits of N-doped carbon powders) and on adatoms' sites and magnetism (5 of 6 right, but not Co's site). The search can miss a lower path or minimum. A second one, with other random starts and twice the effort, moved 5 of 58 random cases' barriers by over 0.1 eV: one down by 0.4 eV (53%), and four up by 8 to 14%. Another learned potential led DFT to a barrier over 0.1 eV lower in 2 of 27 (by 4 to 5%), and to such a deeper minimum in 1 of 28 (by 7% of its binding). Cells about twice as large moved 10 barriers by 0.05 eV on average (1.5% of their mean, but 45% of the smallest), and their binding energies by up to 7%, though the cases that depend most on the k-mesh weren't among them. In 4 cases VASP, on the same structures, differed by up to 0.02 eV in the barrier (at most 8%) and up to 0.13 eV in the binding energy (29% of that one)."], "members": [{"member": "monolayer 1H-MoSe₂", "r²SCAN+rVV10": 3.75, "HSE06+rVV10": 3.75, "rev-vdW-DF2": 3.14, "RPBE": 2.53}, {"member": "monolayer 1H-MoS₂", "r²SCAN+rVV10": 4.09, "HSE06+rVV10": 4.09, "rev-vdW-DF2": 3.5, "RPBE": 2.89}, {"member": "monolayer 1H-MoTe₂", "note": "In its deepest minimum the guest has opened a bond of the sheet, and pushed one Mo 2.0 Å from its site. That minimum still counts, as each atom keeps at least half of its bonds.", "r²SCAN+rVV10": 4.14, "HSE06+rVV10": 5.43, "rev-vdW-DF2": 3.34, "RPBE": 2.6}, {"member": "monolayer 1H-NbS₂", "note": "In rev-vdW-DF2 a minimum with an atom of the sheet out of its place lies 0.51 eV deeper. In rev-vdW-DF2 a minimum away from the opening lies 0.1 eV deeper.", "rev-vdW-DF2": 4.59, "r²SCAN+rVV10": 5.18, "RPBE": 4.08}, {"member": "monolayer 1H-TaS₂", "note": "In rev-vdW-DF2 a minimum with an atom of the sheet out of its place lies 0.42 eV deeper.", "rev-vdW-DF2": 4.45, "r²SCAN+rVV10": 5.02, "RPBE": 3.91}, {"member": "monolayer 1H-WS₂", "r²SCAN+rVV10": 3.59, "HSE06+rVV10": 3.52, "rev-vdW-DF2": 3.04, "RPBE": 2.41}, {"member": "monolayer 1T-HfSe₂", "r²SCAN+rVV10": 3.25, "HSE06+rVV10": 3.09, "rev-vdW-DF2": 2.8, "RPBE": 2.45}, {"member": "monolayer 1T-HfS₂", "r²SCAN+rVV10": 3.41, "HSE06+rVV10": 3.25, "rev-vdW-DF2": 2.97, "RPBE": 2.59}, {"member": "monolayer 1T-PtSe₂", "r²SCAN+rVV10": 5.09, "HSE06+rVV10": 4.92, "rev-vdW-DF2": 4.43, "RPBE": 3.81}, {"member": "monolayer 1T-PtS₂", "r²SCAN+rVV10": 5.33, "HSE06+rVV10": 5.21, "rev-vdW-DF2": 4.64, "RPBE": 4.04}, {"member": "monolayer 1T-SnS₂", "note": "In r²SCAN+rVV10 a minimum with an atom of the sheet out of its place lies 0.5 eV deeper. The finer k-mesh moved r²SCAN+rVV10's barrier from 1.75 to 2.07 eV, so it probably depends on the cell's size too.", "r²SCAN+rVV10": 4.78, "HSE06+rVV10": 4.57, "rev-vdW-DF2": 4.39, "RPBE": 3.83}]}]}